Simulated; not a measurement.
{"material": "amorphous SiO₂/largely crystalline HfO₂ with an oxide layer of 50% Dy and 50% Sn", "family": "dipole layers between amorphous silica and largely crystalline hafnia", "design": {"dopant": "Sn", "codopant": "Dy", "share": 50}, "added_cations_1e14_per_cm2": {"Dy": 3.63, "Sn": 3.63}, "method": "Learned potentials made this structure. NEP89 quenched the two films, and PET-MAD relaxed them, and then, with every mass set to 25 u, melted the middle of the stack at 5000 K, held it at 3200 K for 4.5 ps, cooled it to 1400 K in 9 ps and then to 100 K, and relaxed it. r²SCAN in our DFT code at 500 eV (PAW, Γ point, dipole correction) then relaxed it for up to 12 steps, towards 0.12 eV/Å. Atoms tagged 0 stayed where the potentials put them, and those tagged 2 moved as one body. The undoped stacks' and crystalline oxides' values were calculated beforehand in our DFT code, with the same PAW files. A threshold shift is the vacuum step of a blank, which is the same stack with a layer of HfO₂, less this stack's. The learned potential is poor for open 4f shells, so it melted Y in place of Dy, and only the DFT relaxation tells the two apart. There Dy is trivalent, with its 4f electrons held in the core, so their levels are left out of the gap.", "check_against_measurements": "This method missed its check: for six elements, differences between mean shifts were 0.32 V off, where 0.25 was allowed and predicting no change gives 0.44. That supports a large change's direction, and not its size. The other quantities are unchecked. Measured with Dy alone, in other stacks: about −0.25 V from a 1 nm cap, of which an unknown share reached the interface (Van Elshocht et al., Journal of Vacuum Science and Technology B 27, 209, 2009). No measured shift was compared for Sn.", "limits": "There is no silicon channel, gate metal or fixed charge, and the layer was put at the interface by hand. The potentials have no explicit long-range electrostatics. PET-MAD's energies favour large dipoles more than r²SCAN's do, so it probably exaggerates differences between layers. The slab's free faces can set its gap. The melt's height is fixed by an assumed volume for each oxide, which the added thickness mostly repeats.", "note": "This is one small glass. Its step scatters from glass to glass by 0.6 to 1.2 V, depending on the layer, so only the mean of many is a prediction. A state's shares are as our DFT code divides it among the atoms, and another division would give other shares.", "caution": "Some of these results are doubtful; see the notes after them.", "zero_of_the_shifts": "The blank only adds HfO₂ to HfO₂, which should shift nothing, yet its vacuum step lies 0.26 ± 0.05 V from that of the stack with no layer, for an unknown cause. So the zero of these shifts is unsure by about that much, and those from the blank were mostly more negative than the measured ones. This layer's mean shift is negative from the blank and positive from the stack with no layer, so the calculation doesn't show which way it moves a threshold.", "threshold_shift_of_all_cells_V": {"mean": -0.231, "standard_error": 0.069, "cells": 121, "mean_from_the_stack_with_no_layer": 0.03}, "r2SCAN": {"vacuum_step_hafnia_less_silica_eV": -1.225, "slab_gap_eV": 2.403, "highest_filled_state_shares": {"O": 0.95, "Si": 0.0, "Hf": 0.04, "Sn": 0.0, "Dy": 0.0}, "lowest_empty_state_shares": {"O": 0.6, "Si": 0.02, "Hf": 0.02, "Sn": 0.35, "Dy": 0.02}, "threshold_shift_V": -0.368, "largest_force_left_eV_per_angstrom": 0.583, "dopants": {"Dy": {"effective_coordination_number": 4.92, "oxygen_bond_angstrom": 2.253, "share_of_its_oxygens_on_Si": 0.2, "share_of_its_oxygens_on_Hf": 0.6}, "Sn": {"effective_coordination_number": 4.73, "oxygen_bond_angstrom": 2.024, "share_of_its_oxygens_on_Si": 0.28, "share_of_its_oxygens_on_Hf": 0.5}}, "Si_O_Si_bridges": 44, "oxygens_on_one_Si": 8, "O_O_bonds": 0}, "structure_from_the_learned_potentials": {"cell_angstrom": [10.5, 10.5, 29.0], "elements": "O O O Si O Si O Si O O O Si Si O Si O Si O O Si O O O Si Si O O O Si Si O Si O Si O Si O Si O Si O O Si O Si O O O O Si O O O O O O O O O O Si O Si O Si O O O O O Si O O O O O Hf O Hf Hf Hf Hf O O O O Hf O O Hf O O Hf O O Hf O O Hf O O O Hf O O O O Hf O Hf Hf O O O Hf O Hf O Hf O Hf O O Hf O O O O O O O O O O Hf Hf O Hf O Hf O O Hf O Sn O O Dy O Sn O Dy O Dy O O O Sn O O O O O Dy Sn O", "tags": "0001011001011100000101101101110001101010100110110100101011000011010100011111211122112121222222122211211121212212221112121112222121121121221221121111111111111111111111", "positions_angstrom": [[5.747, 2.725, 7.609], [1.735, 3.892, 5.64], [0.318, 4.396, 7.787], [6.382, 2.863, 9.122], [6.294, 5.914, 7.469], [4.336, 2.634, 13.53], [1.768, 3.859, 10.111], [0.259, 4.372, 6.159], [9.318, 0.576, 5.378], [7.436, 4.492, 11.602], [5.131, 6.697, 5.373], [10.452, 8.856, 11.727], [0.616, 4.815, 9.412], [9.187, 2.594, 11.979], [8.843, 1.992, 6.039], [10.344, 5.91, 5.756], [7.461, 5.685, 8.571], [9.013, 8.357, 6.018], [1.593, 8.544, 7.742], [7.814, 7.786, 10.936], [6.5, 4.325, 5.418], [5.522, 9.182, 9.766], [9.812, 10.341, 12.088], [5.953, 2.95, 6.02], [1.525, 7.959, 9.281], [4.932, 5.278, 12.279], [3.918, 0.04, 8.605], [9.84, 4.726, 10.47], [9.022, 4.231, 11.863], [4.177, 8.951, 8.946], [9.634, 3.344, 5.549], [9.035, 6.769, 6.22], [1.346, 0.962, 8.411], [1.904, 3.154, 11.635], [6.028, 10.434, 12.002], [6.416, 5.857, 5.84], [0.553, 8.863, 10.196], [2.049, 9.017, 6.26], [6.673, 1.289, 9.674], [10.226, 0.905, 8.442], [7.384, 6.673, 9.836], [4.352, 7.884, 7.712], [3.193, 3.701, 6.368], [1.134, 6.381, 9.317], [5.887, 4.077, 11.758], [0.735, 9.336, 5.402], [3.027, 8.262, 9.854], [5.811, 2.861, 12.861], [9.304, 1.963, 7.608], [6.509, 10.312, 10.425], [8.743, 6.346, 7.793], [9.842, 10.011, 7.715], [1.136, 1.715, 11.56], [4.4, 3.028, 5.455], [9.287, 7.695, 11.626], [3.531, 5.275, 6.849], [5.436, 3.521, 10.264], [3.365, 2.693, 12.21], [7.236, 1.981, 5.704], [2.794, 10.474, 6.367], [9.833, 9.723, 6.115], [7.792, 6.409, 5.265], [10.078, 1.332, 11.473], [7.828, 9.346, 10.386], [3.943, 6.858, 6.475], [9.695, 1.127, 9.913], [7.516, 4.09, 8.888], [2.259, 5.623, 19.879], [2.828, 7.73, 5.662], [3.059, 2.506, 7.49], [2.815, 0.906, 7.72], [6.772, 7.48, 12.134], [5.632, 0.323, 20.029], [9.808, 1.285, 14.418], [10.291, 6.805, 15.122], [7.293, 0.317, 18.121], [0.495, 5.695, 23.305], [5.942, 5.746, 19.22], [7.466, 1.776, 19.565], [0.442, 1.557, 19.644], [2.246, 8.359, 22.2], [7.493, 5.695, 23.305], [7.98, 5.727, 17.076], [2.209, 8.124, 20.017], [7.495, 6.948, 21.721], [5.774, 8.099, 20.111], [9.244, 8.358, 22.203], [9.229, 0.385, 19.749], [7.492, 4.224, 21.917], [5.741, 3.108, 22.207], [0.493, 9.474, 21.917], [9.242, 4.547, 23.732], [7.495, 0.443, 23.311], [7.492, 1.697, 21.729], [7.389, 8.726, 14.527], [0.494, 0.442, 23.311], [5.748, 9.796, 23.732], [2.244, 4.545, 23.734], [2.24, 9.427, 18.32], [2.285, 2.915, 20.064], [7.496, 9.476, 21.914], [5.678, 2.845, 20.022], [4.04, 1.588, 19.563], [9.3, 8.124, 20.051], [5.739, 1.74, 23.683], [0.417, 2.926, 18.147], [2.242, 6.988, 23.672], [3.325, 1.163, 16.165], [5.744, 6.99, 23.674], [3.992, 5.695, 23.303], [10.438, 1.657, 16.234], [3.99, 4.222, 21.914], [9.242, 9.794, 23.735], [9.245, 1.738, 23.683], [2.24, 4.205, 18.426], [0.553, 0.374, 17.939], [7.592, 6.843, 19.54], [2.241, 1.735, 23.685], [0.515, 6.81, 19.515], [5.741, 4.55, 23.729], [5.778, 9.503, 18.585], [0.491, 8.295, 18.071], [9.194, 10.334, 16.381], [2.242, 3.105, 22.21], [0.493, 6.947, 21.719], [3.994, 6.948, 21.719], [2.246, 9.793, 23.73], [5.993, 5.75, 15.28], [9.246, 6.988, 23.677], [9.242, 2.825, 20.147], [2.478, 6.116, 14.742], [0.494, 1.695, 21.728], [0.679, 5.446, 17.864], [7.495, 8.297, 18.136], [9.242, 3.107, 22.208], [4.054, 6.697, 19.491], [3.991, 1.696, 21.727], [5.746, 8.359, 22.2], [4.031, 3.802, 14.628], [3.996, 0.442, 23.31], [3.998, 9.475, 21.916], [2.315, 0.376, 19.735], [9.183, 9.576, 18.258], [0.494, 4.222, 21.917], [9.324, 4.378, 17.845], [4.021, 8.231, 18.182], [9.224, 5.607, 19.527], [1.555, 8.077, 14.827], [1.257, 4.154, 12.681], [8.037, 0.313, 14.725], [1.008, 8.509, 12.86], [8.164, 6.514, 14.841], [4.303, 1.265, 14.444], [0.613, 4.78, 14.572], [1.733, 2.177, 15.678], [9.232, 5.017, 13.284], [9.727, 3.585, 16.003], [4.348, 5.79, 14.133], [7.623, 3.192, 18.052], [4.301, 7.919, 13.91], [2.386, 9.845, 16.212], [3.829, 5.351, 17.897], [3.574, 2.638, 17.751], [5.954, 4.672, 17.289], [5.867, 8.835, 13.201], [4.228, 0.24, 17.86]]}, "structure_after_r2SCAN": {"cell_angstrom": [10.5, 10.5, 29.0], "elements": "O O O Si O Si O Si O O O Si Si O Si O Si O O Si O O O Si Si O O O Si Si O Si O Si O Si O Si O Si O O Si O Si O O O O Si O O O O O O O O O O Si O Si O Si O O O O O Si O O O O O Hf O Hf Hf Hf Hf O O O O Hf O O Hf O O Hf O O Hf O O Hf O O O Hf O O O O Hf O Hf Hf O O O Hf O Hf O Hf O Hf O O Hf O O O O O O O O O O Hf Hf O Hf O Hf O O Hf O Sn O O Dy O Sn O Dy O Dy O O O Sn O O O O O Dy Sn O", "tags": "0001011001011100000101101101110001101010100110110100101011000011010100011111211122112121222222122211211121212212221112121112222121121121221221121111111111111111111111", "positions_angstrom": [[5.747, 2.725, 7.609], [1.735, 3.892, 5.64], [0.318, 4.396, 7.787], [6.375, 2.899, 9.077], [6.294, 5.914, 7.469], [4.44, 2.585, 13.07], [1.68, 3.778, 9.966], [0.259, 4.372, 6.159], [9.318, 0.576, 5.378], [7.383, 4.769, 11.464], [5.131, 6.697, 5.373], [10.428, 8.885, 11.644], [0.615, 4.854, 9.341], [9.014, 2.729, 11.681], [8.843, 1.992, 6.039], [10.344, 5.91, 5.756], [7.461, 5.685, 8.571], [9.013, 8.357, 6.018], [1.593, 8.544, 7.742], [7.775, 7.842, 10.879], [6.5, 4.325, 5.418], [5.492, 9.206, 9.81], [9.634, 10.387, 12.122], [5.953, 2.95, 6.02], [1.535, 7.978, 9.268], [4.834, 5.374, 12.115], [3.918, 0.04, 8.605], [9.807, 4.857, 10.345], [8.941, 4.368, 11.663], [4.17, 8.954, 8.935], [9.634, 3.344, 5.549], [9.035, 6.769, 6.22], [1.346, 0.962, 8.411], [1.915, 3.18, 11.489], [6.181, 10.582, 11.899], [6.416, 5.857, 5.84], [0.53, 8.908, 10.145], [2.049, 9.017, 6.26], [6.701, 1.342, 9.607], [10.226, 0.905, 8.442], [7.322, 6.726, 9.809], [4.352, 7.884, 7.712], [3.193, 3.701, 6.368], [1.175, 6.401, 9.314], [5.863, 4.266, 11.556], [0.735, 9.336, 5.402], [3.023, 8.285, 9.865], [5.912, 2.969, 12.543], [9.304, 1.963, 7.608], [6.545, 10.366, 10.307], [8.743, 6.346, 7.793], [9.842, 10.011, 7.715], [1.008, 1.804, 11.68], [4.4, 3.028, 5.455], [9.252, 7.753, 11.591], [3.531, 5.275, 6.849], [5.392, 3.659, 10.108], [3.41, 2.604, 11.816], [7.236, 1.981, 5.704], [2.794, 10.474, 6.367], [9.833, 9.723, 6.115], [7.792, 6.409, 5.265], [9.97, 1.456, 11.441], [7.843, 9.37, 10.248], [3.943, 6.858, 6.475], [9.704, 1.021, 9.925], [7.516, 4.09, 8.888], [2.646, 5.864, 19.138], [2.828, 7.73, 5.662], [3.059, 2.506, 7.49], [2.815, 0.906, 7.72], [6.818, 7.654, 12.188], [6.185, 0.578, 19.071], [9.315, 1.671, 14.08], [10.228, 6.972, 14.786], [7.924, 0.408, 17.154], [0.941, 5.991, 22.48], [6.267, 5.944, 18.694], [7.902, 1.82, 18.76], [0.912, 1.717, 18.883], [2.692, 8.656, 21.376], [7.94, 5.992, 22.48], [8.191, 5.779, 16.764], [2.669, 8.363, 19.235], [7.942, 7.244, 20.897], [6.238, 8.402, 19.247], [9.69, 8.655, 21.379], [9.628, 0.601, 19.03], [7.939, 4.52, 21.093], [6.188, 3.404, 21.383], [0.94, 9.77, 21.093], [9.689, 4.844, 22.908], [7.942, 0.74, 22.486], [7.938, 1.994, 20.905], [7.161, 9.183, 14.365], [0.941, 0.739, 22.487], [6.195, 10.092, 22.908], [2.691, 4.842, 22.91], [2.765, 9.619, 17.578], [2.734, 3.148, 19.283], [7.943, 9.773, 21.089], [6.073, 3.119, 19.126], [4.495, 1.826, 18.777], [9.744, 8.388, 19.16], [6.186, 2.036, 22.859], [0.986, 3.0, 17.35], [2.689, 7.284, 22.848], [3.534, 1.431, 15.514], [6.19, 7.287, 22.85], [4.439, 5.992, 22.479], [10.625, 1.836, 15.687], [4.437, 4.519, 21.09], [9.688, 10.091, 22.911], [9.692, 2.034, 22.859], [2.633, 4.441, 17.697], [0.798, 0.497, 17.221], [7.965, 6.996, 18.696], [2.688, 2.032, 22.861], [0.942, 7.003, 18.751], [6.188, 4.846, 22.905], [6.239, 9.665, 17.664], [1.07, 8.389, 17.192], [10.036, 9.931, 15.412], [2.688, 3.402, 21.385], [0.94, 7.243, 20.895], [4.441, 7.244, 20.895], [2.693, 10.09, 22.906], [6.106, 5.664, 14.949], [9.693, 7.285, 22.852], [9.719, 3.142, 19.226], [2.547, 6.195, 14.676], [0.94, 1.992, 20.903], [0.974, 5.545, 17.19], [7.916, 8.416, 17.233], [9.688, 3.404, 21.384], [4.454, 6.936, 18.75], [4.438, 1.993, 20.903], [6.193, 8.656, 21.376], [4.045, 3.622, 14.279], [4.443, 0.739, 22.486], [4.445, 9.772, 21.092], [2.737, 0.626, 18.913], [9.635, 9.681, 17.54], [0.94, 4.519, 21.093], [9.655, 4.438, 17.462], [4.485, 8.434, 17.361], [9.662, 5.874, 18.952], [1.54, 8.236, 14.799], [1.478, 4.317, 12.49], [8.704, -0.14, 14.065], [0.956, 8.69, 12.81], [8.175, 6.528, 14.475], [4.524, 1.138, 13.847], [0.672, 5.034, 14.291], [1.784, 2.134, 14.835], [9.256, 5.097, 13.073], [9.953, 3.752, 15.569], [4.351, 5.759, 14.023], [7.999, 3.166, 17.305], [4.255, 7.921, 13.758], [2.716, 10.071, 15.587], [4.212, 5.564, 17.206], [3.995, 2.891, 17.013], [6.226, 4.575, 16.982], [5.623, 9.019, 13.004], [4.635, 0.466, 17.079]]}, "notes_on_the_results": {"known_limit": "Where our DFT code holds a lanthanide's 4f shell in the core, it uses pslibrary's PAW files with an added f projector. That projector was set by agreement with VASP, so a repeat in VASP isn't wholly independent. "}, "run_times": ["melt and quench of 2 cells with the learned potential PET-MAD, 64 runs (166 atoms): 2,540 to 7,335 s each on 4 vCPUs (AMD EPYC, Intel Xeon).", "r²SCAN relaxation in our DFT code, 127 runs (166 atoms): 110 to 2,167 s each on 16 vCPUs (AMD EPYC, Intel Xeon).", "HSE06 single point in our DFT code, 3 runs (166 atoms): 571 to 743 s each on 16 vCPUs (AMD EPYC)."]}